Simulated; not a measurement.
{"formula": "LiBr·H2O", "space_group": "Cmcm", "property": "barrier to an ion's migration", "of": {"ion": "Li", "charge": 1, "mechanism": "interstitial", "path": "the easiest"}, "method": {"name": "HSE06 in a supercell, on paths from nudged elastic bands in the learned potential PET-MAD", "program": "The DFT code, with UPET 0.3.1 and ASE 3.30 for the paths", "known_error": "In our tests on 21 barriers of charged defects in insulators, nearly all of them vacancies, HSE06 missed the measured one by 0.16 eV on average and was too low in 17, where r²SCAN missed by 0.13 eV."}, "notes": ["The barrier is the least energy, above the lowest form of one isolated interstitial, at which the hops that were found join into an endless path. The energy to make the interstitial, its binding to other defects, and zero-point motion are left out.", "The supercell has 80 atoms and repeats every 11.2 Å, with the crystal's lattice held. The interstitial is made by adding Li⁺, against a uniform background charge, so no polaron goes with it. The lattice is r²SCAN's, and HSE06's own could give another barrier. The potential has no notion of charge, so its own energies may be those of another charge.", "The potential's own figures, the hops' lengths and the size corrections come from structures that the learned potential PET-MAD relaxed and DFT didn't. The potential was trained on r²SCAN, and has no notion of charge.", "Each energy has its own size correction, for the strain between the defect and its periodic copies, which the potential finds in a cell of 320 atoms.", "HSE06 samples the supercell's whole zone with one special k-point.", "The limiting hop is that of DFT's path, and needn't be the one that sets the potential's own barrier.", "The search follows a limited number of forms and hops, and can miss a lower path.", "Fixed settings of the search for hops, unless a run says otherwise: BFGS relaxes the defect's forms to 0.015 eV/Å or for 150 steps, whichever comes first. Each hop is first relaxed halfway along, in up to 5 of the roomiest ways past the atoms in between. Only hops that may bear on a barrier, and a few more, get a band, by one of those ways. Another way gets one only if its middle lies below that band's top, so a lower way can be missed. A band starts with 5 to 9 images between its ends, and has springs of 1 eV/Å² and the improved tangent. FIRE moves it to 0.3 eV/Å or for 25 steps, and then, with its top image climbing and looser limits for the others, to 0.04 eV/Å or for 80 steps. A band that passes a resting place is split there. A top image that hasn't settled is then moved on its own, by BFGS. A hop is given up if its ends relax to other places, if over 0.12 eV/Å is left on its top image, or if an atom jumps over 2.2 Å between images. In a larger cell BFGS relaxes each form and saddle to 0.01 eV/Å or for 110 steps, with a saddle kept from moving along its unstable mode, or along its band if none is found. It counts as lost there if its fastest atom's distance to one of its 4 nearest neighbours changes by over 0.3 Å. Any band still running 120 minutes into the search is stopped, and so is any relaxation at 180 minutes.", "Fixed settings of the denser bands in PET-MAD: up to 12 hops that still have no saddle, and may decide the easiest path or the barrier that was asked for, get such bands from two starts, and keep the lower. Those have 7 to 35 images between their ends, whatever number the run has set, and springs of 5 eV/Å². FIRE moves them whole for up to 250 steps, and only then do their top images climb, by BFGS. They are given up 220 minutes into the search, and in this potential the search's other two limits on time are 180 minutes longer than usual.", "Fixed settings of DFT's correction of a hop: it takes up to 10 quasi-Newton steps, which start from the potential's force constants and move no atom over 0.2 Å. They end once the next is predicted to change the energy by under 0.02 eV, or 0.06 after the last that is allowed, and that change is added. A saddle whose first forces reach 0.15 eV/Å (rms) is also tested by a step off it, if any step is left. HSE06 takes its own such steps after the semilocal functional's, from that one's geometry and force constants wherever it has settled the cell.", "The remaining notes are on the crystal's structure and ground state.", "The gap in r²SCAN is typically 20 to 30% too narrow, by our tests."], "caution": "Some of these results are doubtful; see the notes after them.", "values": {"barrier_eV": 0.23, "hops_calculated_in_DFT": [{"between": "form A and form A", "atoms_move_by_Å": [2.63, 2.63], "saddle_above_the_lowest_form_eV": 0.23}, {"between": "form A and form C", "length_Å": 2.81, "saddle_above_the_lowest_form_eV": 0.24}], "energy_above_the_lowest_form_eV": {"form A": 0.0, "form B": 0.05, "form C": 0.21}, "neighbours_of_the_ion_that_moves_farthest": {"at_the_limiting_saddle": "1 O at 1.92 Å and 2 Br at 2.44 Å", "nearest_other_atom_there": "H at 2.31 Å", "nearest_O_there_had_they_not_moved": "1.67 Å"}, "size_correction_in_the_barrier_eV": 0.0, "by_the_learned_potential_alone": {"barrier_eV": 0.33, "energies_along_the_limiting_hop_without_size_correction_eV": [0.0, 0.1, 0.27, 0.35, 0.26, 0.1, 0.01], "limiting_hop_bows_by_Å": 0.0}}, "structure": {"cell": {"a": 8.062, "b": 7.97, "c": 7.898}, "sites": [["Li", "4a", 0, 0, 0], ["Li", "4c", 0, 0.3068, 0.25], ["O", "8f", 0, 0.2573, -0.0013], ["H", "16h", 0.0946, 0.3056, 0.5614], ["Br", "8g", 0.2432, 0.0258, 0.25]], "relaxed_in": "r²SCAN", "starting_structure": "a measured one from the Crystallography Open Database"}, "ground_state": {"method": "r²SCAN", "program": "dft", "energy_above_hull_meV_per_atom": 0, "magnetic_order": "none"}, "notes_on_the_results": {"notes": ["As the potential relaxes it, without DFT, the interstitial can rest in several forms. Form A is at (0.00, 0.22, 0.75), with 2 O at 2.05 Å, 4 Br at 2.59 to 2.94 Å, 4 H at 2.28 Å and 2 Li at 2.87 Å. Form B, which is as low, is at (0.00, 0.50, 0.00), with 2 O at 2.04 Å, 4 Br at 2.76 Å, 4 H at 2.33 Å and 2 Li at 2.75 Å. Form C, which is 0.17 eV higher, is at (0.25, 0.25, 0.00), with 2 O at 2.08 Å, 4 Br at 2.69 to 2.78 Å and 3 H at 2.40 to 2.78 Å (2 atoms of H have moved up to 1.6 Å).", "For comparison, r²SCAN by the DFT code puts the limiting saddle 0.28 eV above the same form of the interstitial, with the same correction for the cell's size, where HSE06 has 0.23.", "On the interstitial and the saddle as r²SCAN had relaxed them, HSE06 found forces of 0.12 and 0.12 eV/Å (rms), for which the change from relaxing, under 0.02 eV, was only estimated.", "Of 17 candidate hops, the potential has a finished band for 10. The search dropped 3 of the 17 beforehand, for lying over about 5 eV halfway or for sliding to another resting place. With no correction for the cell's size, it has the limiting hop's top at 0.35 eV. The lowest hops that this calculation left to the potential are one from form B to form B, in which 2 atoms move, but not in step, by 2.51 and 2.50 Å, with its top at 0.44 eV; one from form B to form C, in which 2 atoms move, but not in step, by 2.85 and 2.50 Å, at 0.48 eV; one from form A to form B, of 2.99 Å, at 0.54 eV. Those with no finished band include one from form A to form C, in which 2 atoms move, by 2.83 and 2.63 Å, whose roughly relaxed middle lies at 0.60 eV.", "HSE06's barrier was sought only for the easiest path. In the semilocal functional, the easiest path takes 0.28 eV, and joining hops into one network in all three directions takes 0.28 eV, by a calculation that rests partly on structures which only the potential relaxed.", "In the supercell the potential has 0.33 eV for the saddle that limits its own easiest path, and on the same structures, with no atom moved, a second potential, PET-OMat, has 0.26 eV."]}, "run_times": {"this_property": ["HSE06 single point, 7 runs: from 10 s (20 atoms, 16 k-points) to 28 s (81 atoms, 1 k-point, charged cell) on 16 vCPUs (AMD EPYC), summing to 2.6 min.", "r²SCAN single point, 11 runs: from 7 s (20 atoms, 16 k-points) to 18 s (81 atoms, 1 k-point, charged cell) on 4 vCPUs (AMD EPYC), summing to 2.2 min.", "The learned potential PET-MAD, relaxations and nudged elastic bands for an interstitial's hops, then single points of the smaller cell in PET-OMat (81 atoms, at least 10 paths, minima and saddles relaxed again with 321 atoms): 2.3 h on 16 vCPUs (AMD EPYC).", "The learned potential PET-MAD, finite-difference Hessian to precondition DFT's steps, 5 runs (81 atoms): 77 s to 1.7 min each on 4 vCPUs (AMD EPYC), summing to 7.9 min.", "Together these used 37 vCPU-hours."]}}